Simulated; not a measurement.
{"formula": "Nd5Fe2B6", "space_group": "R-3m", "property": "Bader charges", "method": {"name": "r²SCAN, with Bader's analysis of the density", "program": "our DFT code", "known_error": "In our tests on ten compounds of lanthanides with 4f in the core, our DFT code's charge on the lanthanide was 0.03 to 0.08 e higher than VASP's, and no other element's differed by more."}, "notes": ["Sites are numbered by element in the order of the structure's list, and are given only where an element's atoms differ by 0.05 e or more.", "A Bader charge is not an oxidation state: in a salt it's usually smaller, and in an alloy it also counts how the atoms share the space.", "Our own script averages the atoms' charges, and gives any maximum of the density on a bond between two like atoms of a non-metal or metalloid to those atoms.", "Electrons between the atoms, as in an electride, count as an atom's unless the density has a maximum there.", "The remaining notes are on the crystal's structure and ground state.", "Nd is calculated as trivalent, with its 4f electrons held in the core, so their moment and levels are left out. Its PAW file is pslibrary's, regenerated with an added f projector that was set by agreement with VASP.", "r²SCAN puts the magnetic metals Cr, Fe and Co too low in energy beside many of their compounds, so one that has been made can seem unstable, most of all where that element is among its competing phases.", "r²SCAN can give a metal moments that are too large, or that the real one lacks, and can choose the wrong order."], "caution": "The crystal's structure or ground state is in some doubt; see the notes after the results.", "values": {"mean_charges_e": {"Nd": 0.83, "Fe": -0.29, "B": -0.56}, "charges_of_unlike_sites_e": {"Nd1": 0.25, "Nd2": 0.96, "Nd3": 0.98}, "mean_basin_volumes_Å3": {"Nd": 25.4, "Fe": 15.9, "B": 8.8}, "electrons_outside_the_atoms_per_formula_unit": 0.18}, "structure": {"cell": {"a": 5.458, "c": 24.889}, "sites": [["Nd", "3a", 0, 0, 0], ["Nd", "6c", 0, 0, 0.2504], ["Nd", "6c", 0, 0, 0.4177], ["Fe", "6c", 0, 0, 0.1205], ["B", "18g", 0.3339, 0, 0.5]], "relaxed_in": "r²SCAN", "starting_structure": "a calculated one from the Materials Project"}, "ground_state": {"method": "r²SCAN", "program": "our DFT code", "energy_above_hull_meV_per_atom": 32, "magnetic_order_without_4f_moments": "antiferromagnetic"}, "notes_on_the_results": {"notes": ["The density has maxima away from the nuclei, whose 0.18 electrons per formula unit belong to no atom.", "The remaining notes are on the crystal's structure and ground state.", "Such an estimate is often off by about 15 meV per atom. The estimate rests on a structure that a learned potential relaxed, and DFT didn't.", "In its magnetic order, a distortion shifts atoms by up to 0.01 Å, which is averaged out in the structure that is given."]}, "run_times": {"this_property": ["Our DFT code, r²SCAN single point with Bader charges (26 atoms, 256 k-points, spin-polarised): 2.3 min on 16 vCPUs (AMD EPYC)."]}}